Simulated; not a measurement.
{"material": "Nb(110) on CaZrO₃(001) (orthorhombic perovskite structure)", "family": "metal films on oxides and halides", "design": {"metal": "Nb(110)", "substrate": "CaZrO3(001)"}, "interface": "Nb(110) on CaZrO₃(001) (orthorhombic perovskite structure)", "metal_structure": "bcc", "model": "A clean film on a clean face, at 0 K. It is strained to a common cell with at least six of its atoms to a layer, and never to a smaller one or a multiple of that, even where the two lattices match, so it usually meets the face at many different sites. The work of adhesion is the work to part them, or twice the metal's surface energy if that is less. The contact angle follows from it by the Young–Dupré equation.", "method": "r²SCAN+rVV10 with PAW at 450 eV, in the DFT code. The learned potential PET-MAD searched for the face's reconstruction and the film's placing, and DFT relaxed the lowest that it found, with the ceramic's lower half held and the film's outer layers rigid. There is no dipole correction. Each material's crystal and surface energy, and an insulator's band edges, were calculated once beforehand, and aren't among this design's timed runs.", "check_against_measurements": {"summary": "The work of adhesion was compared with published wetting, mostly read at second hand (Harding 1970, Ogino 1973, Li 1992, Gladkikh 2015, and others). Nearly all is of liquid drops, whose works were divided by 0.78, the median ratio of the liquids' measured tensions to the calculated surface energies. On 46 pairs, changes were 0.73 J/m² off, against 0.84 for predicting none, but changes of substrate alone were no better than predicting none, and Fe, Co and Ni on silica came out about 1 J/m² too low. So the least change is supported only for a change of metal. A single contact angle, fitted to all pairs, does better, at 0.60. Pairs that reacted in the laboratory were left out, though some are allowed here, such as Ti on MgO. The angle was not scored, and the height and the barrier are unchecked. Three pairs that were found later, on Y₂O₃ and BaTiO₃, were missed by 0.4 to 0.6 J/m², and leave those figures nearly as they are. Only 16 of the listed crystals were compared, so the rest are unchecked, as are films of Sb, Bi and compounds.", "properties": {"work of adhesion": {"bar": "missed, with an error in a change of 0.73 J/m² where at most 0.45 was allowed, and 73% of signs right where 80% were needed", "least_change_taken_as_resolved": "0.8 J/m²"}}, "failed": {"a work of adhesion's change between two substrates": "an error in a change of 0.68 J/m², against a bar of 0.45 and 0.60 for predicting no change"}}, "warnings": ["A barrier below about 1 eV may be no barrier at all, since r²SCAN's Fermi level stops near its own conduction edge, which lies up to 0.8 eV below HSE06's."], "caution": "Some of these results are doubtful; see the notes after them.", "work_of_adhesion_J_per_m2": 2.03, "work_to_part_J_per_m2": 2.03, "work_to_part_before_sides_relax_J_per_m2": 3.93, "work_to_part_by_PET_MAD_J_per_m2": 1.66, "given_back_as_sides_relax_J_per_m2": {"film": 0.17, "ceramic": 1.74}, "contact_angle_degrees": 100, "metal_surface_energy_J_per_m2": 2.48, "ceramic_surface_energy_mean_of_both_faces_J_per_m2": 1.5, "first_layer_above_highest_ceramic_atom_angstrom": 1.5, "first_layer_to_nearest_ceramic_atom": {"Nb–O": {"least_angstrom": 2.19, "mean_angstrom": 2.43, "film_atoms": 6, "film_atoms_near_the_least": 5, "near_means_within_angstrom": 0.35}, "Nb–Ca": {"least_angstrom": 3.11, "mean_angstrom": 3.48, "film_atoms": 6, "film_atoms_near_the_least": 4, "near_means_within_angstrom": 0.35}, "Nb–Zr": {"least_angstrom": 2.79, "mean_angstrom": 3.29, "film_atoms": 6, "film_atoms_near_the_least": 2, "near_means_within_angstrom": 0.35}}, "in_the_top_angstrom_of_a_cell_of_the_bare_face": "4 O, 2 Ca and 2 Zr", "area_angstrom2": 46.0, "film_principal_strains": [0.0083, -0.0101], "angle_as_laid_between_film_shortest_in_plane_bond_and_face_shortest_repeat_degrees": 0.0, "k_mesh": [5, 3, 1], "electron_barrier_with_HSE06_edges_eV": 0.89, "ceramic_HSE06_gap_on_its_mesh_eV": 5.66, "barrier_range_over_the_middle_atoms_eV": 0.59, "barrier_definition": "The bulk's HSE06 conduction edge, lined up on the electrostatic potential at the slab's middle atoms, less the slab's r²SCAN+rVV10 Fermi level. The range is the span of those atoms' line-ups. That span is between single sites of a thin, relaxed slab, and isn't the mean's error. In 173 test designs the innermost atoms alone moved the mean by at most about 0.25 eV.", "bulk_HSE06_and_r2SCAN_edges_seconds_on_16_CPUs": 69, "crystals": ["CaZrO₃ is indexed in Pnma, with a = 5.755 Å, b = 7.991 Å, c = 5.565 Å, as DFT relaxed it. It started from the Crystallography Open Database's entry 1532747, which PET-MAD relaxed first."], "structure_relaxed_by_PET_MAD": {"cell_angstrom": [[5.755, 0.0, 0.0], [0.0, 7.991, 0.0], [0.0, 0.0, 30.018]], "elements": ["O", "O", "O", "Ca", "Zr", "Zr", "Ca", "O", "O", "O", "O", "O", "O", "Ca", "Zr", "Zr", "Ca", "O", "O", "O", "O", "O", "O", "Ca", "Zr", "Zr", "Ca", "O", "O", "O", "O", "O", "O", "Ca", "Zr", "Zr", "Ca", "O", "O", "O", "Nb", "Nb", "Nb", "Nb", "Nb", "Nb", "Nb", "Nb", "Nb", "Nb", "Nb", "Nb", "Nb", "Nb", "Nb", "Nb", "Nb", "Nb", "Nb", "Nb", "Nb", "Nb", "Nb", "Nb"], "positions_angstrom": [[4.909, 3.932, 5.5], [4.909, 0.064, 5.5], [2.657, 5.993, 5.687], [0.242, 1.998, 6.229], [3.162, 7.918, 6.335], [3.162, 4.067, 6.335], [0.3, 5.993, 6.01], [2.628, 1.997, 6.313], [1.221, 4.354, 7.431], [1.222, 7.632, 7.431], [3.927, 4.357, 8.133], [3.927, 7.628, 8.133], [5.479, 1.998, 8.465], [2.573, 5.993, 9.084], [0.063, 0.003, 9.065], [0.062, 3.992, 9.065], [3.201, 1.997, 9.221], [0.223, 5.993, 9.666], [1.729, 3.535, 10.206], [1.729, 0.461, 10.206], [4.621, 3.524, 10.823], [4.616, 0.465, 10.805], [3.124, 5.989, 11.332], [0.297, 1.968, 11.783], [2.915, 0.006, 11.897], [2.917, 3.994, 11.868], [5.53, 6.02, 11.981], [2.622, 2.004, 12.451], [1.244, 4.502, 13.143], [1.241, 7.488, 13.1], [4.108, 4.42, 13.59], [4.161, 7.539, 13.546], [5.522, 1.993, 14.044], [2.66, 6.013, 14.467], [0.024, 8.045, 14.822], [0.0, 3.876, 14.727], [3.107, 2.071, 14.643], [6.346, 6.117, 15.828], [1.775, 3.553, 15.946], [1.862, 0.546, 15.693], [3.264, 4.33, 17.397], [6.14, 4.55, 17.446], [4.98, 7.049, 17.506], [4.408, 9.751, 17.622], [2.175, 7.147, 17.323], [7.116, 9.83, 17.365], [2.285, 3.11, 19.781], [5.159, 3.084, 19.829], [4.156, 5.773, 19.79], [3.189, 8.428, 19.802], [7.046, 5.748, 19.764], [6.109, 8.411, 19.807], [3.209, 4.42, 22.187], [6.087, 4.42, 22.187], [5.128, 7.083, 22.187], [4.168, 9.747, 22.187], [2.25, 7.083, 22.187], [7.046, 9.747, 22.187], [2.25, 3.088, 24.518], [5.128, 3.088, 24.518], [4.168, 5.751, 24.518], [3.209, 8.415, 24.518], [7.046, 5.751, 24.518], [6.087, 8.415, 24.518]]}, "structure_relaxed_by_DFT": {"cell_angstrom": [[5.755, 0.0, 0.0], [0.0, 7.991, 0.0], [0.0, 0.0, 30.018]], "elements": ["O", "O", "O", "Ca", "Zr", "Zr", "Ca", "O", "O", "O", "O", "O", "O", "Ca", "Zr", "Zr", "Ca", "O", "O", "O", "O", "O", "O", "Ca", "Zr", "Zr", "Ca", "O", "O", "O", "O", "O", "O", "Ca", "Zr", "Zr", "Ca", "O", "O", "O", "Nb", "Nb", "Nb", "Nb", "Nb", "Nb", "Nb", "Nb", "Nb", "Nb", "Nb", "Nb", "Nb", "Nb", "Nb", "Nb", "Nb", "Nb", "Nb", "Nb", "Nb", "Nb", "Nb", "Nb"], "positions_angstrom": [[4.909, 3.932, 5.5], [4.909, 0.064, 5.5], [2.657, 5.993, 5.687], [0.242, 1.998, 6.229], [3.162, 7.918, 6.335], [3.162, 4.067, 6.335], [0.3, 5.993, 6.01], [2.628, 1.997, 6.313], [1.221, 4.354, 7.431], [1.222, 7.632, 7.431], [3.927, 4.357, 8.133], [3.927, 7.628, 8.133], [5.479, 1.998, 8.465], [2.573, 5.993, 9.084], [0.063, 0.003, 9.065], [0.062, 3.992, 9.065], [3.201, 1.997, 9.221], [0.223, 5.993, 9.666], [1.729, 3.535, 10.206], [1.729, 0.461, 10.206], [4.63, 3.521, 10.802], [4.625, 0.481, 10.778], [3.135, 5.993, 11.302], [0.315, 1.975, 11.777], [2.934, 0.008, 11.898], [2.928, 4.004, 11.872], [5.534, 6.029, 11.983], [2.636, 2.009, 12.439], [1.254, 4.517, 13.107], [1.259, 7.488, 13.071], [4.106, 4.446, 13.574], [4.178, 7.522, 13.51], [5.526, 2.009, 14.032], [2.651, 6.032, 14.451], [0.054, 8.068, 14.782], [0.013, 3.921, 14.701], [3.116, 2.075, 14.644], [6.331, 6.124, 15.743], [1.774, 3.569, 15.907], [1.873, 0.552, 15.67], [3.256, 4.333, 17.366], [6.115, 4.512, 17.4], [4.939, 7.002, 17.426], [4.361, 9.674, 17.571], [2.151, 7.112, 17.319], [7.056, 9.836, 17.348], [2.242, 3.09, 19.724], [5.123, 3.075, 19.736], [4.139, 5.745, 19.713], [3.177, 8.399, 19.725], [7.03, 5.732, 19.709], [6.078, 8.393, 19.728], [3.196, 4.409, 22.051], [6.074, 4.409, 22.051], [5.114, 7.072, 22.051], [4.155, 9.736, 22.051], [2.237, 7.072, 22.051], [7.033, 9.736, 22.051], [2.237, 3.077, 24.382], [5.114, 3.077, 24.382], [4.155, 5.741, 24.382], [3.196, 8.404, 24.382], [7.033, 5.741, 24.382], [6.074, 8.404, 24.382]]}, "notes_on_the_results": {"warnings": ["The ceramic's top, from which the height is taken, is at its highest O, and 0.41 Å above the bare face's. Of the atoms in its outer 1 Å, 3 of 4 O have risen by 0.17 to 0.44 Å, 1 of 2 Zr has risen by 0.12 Å, 1 of 4 O has sunk by 0.66 Å and 2 of 2 Ca have sunk by 0.13 to 0.53 Å. The rest have kept their heights within 0.1 Å."]}, "run_times": ["search of a film's placings with PET-MAD (64 atoms): 53 s on 16 vCPUs (AMD EPYC).", "r²SCAN+rVV10 relaxation of a slab, 5 runs (24 to 64 atoms): 39 to 725 s each on 16 vCPUs (AMD EPYC, Intel Xeon).", "r²SCAN+rVV10 levels of a slab (64 atoms): 49 s on 16 vCPUs (AMD EPYC)."]}